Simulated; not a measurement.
{"material": "amorphous Ge₂₅In₁₃Se₆₂", "nominal_atomic_percent": {"Ge": 25.0, "In": 13.0, "Se": 62.0}, "how_its_cells_were_made": "A learned potential (a NEP) cooled 6 melts of about 100 atoms (starting temperature 1200 K) at 0.7 K/ps, under 0.3 GPa, and another, PET-MAD, annealed them. VASP, in r²SCAN+rVV10 without spin, then relaxed each glass's atoms and volume at 0 K. The melts were cooled under a load, which was chosen to bring six trial glasses near their measured densities. So fast a quench leaves more disorder than a real glass has, and the composition may really crystallise or unmix.", "cells": 6, "density": {"method": "The volume that VASP's r²SCAN+rVV10 gave after the learned potential's quench.", "known_error": "It was about 4% under the measured density in 32 chalcogenide glasses and films.", "g_per_cm3": 4.77}, "thermal_conductivity": {"method": "Calculated by the harmonic theory of Allen and Feldman, in r²SCAN+rVV10 without spin, by our plane-wave PAW DFT code. That relaxed each cell's atoms again at its volume, to 0.003 eV/Å, and found its force constants by perturbation theory, at 300 eV and Γ. They were interpolated to 4×4×4 wavevectors, with the long-ranged forces of the Born charges. A mode's diffusivity sums its couplings to the others by the heat flux, and we gave that sum's delta function a Gaussian's standard deviation of 0.39 to 0.43 meV, which is four spacings of the lower half of the modes. The modes have Bose–Einstein statistics, and the structure is frozen at every temperature. Anharmonicity, the long free paths of sound waves, any electrons' heat and a film's interfaces are left out.", "known_error": "It usually reads low, and it failed its check on changes. For about 35 chalcogenide glasses and films at room temperature, it gave a median of about 0.75 of the measured value, and 0.6 to 1.15 for eight in ten. Most bulk selenides read about 0.7, as did Ge₂Sb₂Te₅, the best-measured film, while one laboratory's films and two Te-rich glasses mostly read high. It followed the changes among bulk Ge–Ga–Se glasses, but among like tellurides it did worse than assuming none. Other temperatures are unchecked, and many such glasses soften or crystallise below 600 K.", "numerical_tests": "In tests on about ten chalcogenide cells, another k-point moved the value at 300 K by up to 4%, and the recommended 500 eV by about 1% at most. Leaving out the Born charges' forces lowered it by 2 to 6%. VASP's force constants, with our own sum, gave 7% more in one cell. Twice the atoms moved GeSe₂'s by −1 ± 3%.", "cautions": ["Some of these results are doubtful; see the notes after them."], "at_300_k_w_per_m_k": 0.176, "its_standard_error_over_the_cells": 0.004, "by_cell_at_300_k_w_per_m_k": {"1": 0.19, "2": 0.176, "3": 0.184, "4": 0.169, "5": 0.16, "6": 0.175}, "thermal_diffusivity_at_300_k_mm2_per_s": 0.127, "by_temperature_w_per_m_k": {"100 K": 0.155, "150 K": 0.167, "200 K": 0.172, "250 K": 0.174, "300 K": 0.176, "400 K": 0.177, "500 K": 0.178, "600 K": 0.178}, "notes_on_the_results": {"cautions": ["In cell 6, some interpolated modes away from Γ are imaginary, and are left out."]}}, "minimum_thermal_conductivity": {"method": "Cahill and Pohl's formula, for comparison, with the speeds of sound from Voigt's averages of VASP's r²SCAN+rVV10 elastic constants. For those a learned potential proposed how the ions follow a strain.", "known_error": "It reads high. For about 35 chalcogenides, the value at 300 K was a median 1.3 times the measured one, and 1.1 to 2.1 for eight in ten. Such cells' Young's moduli average about 14% under the measured ones, so the speeds are probably a little low.", "longitudinal_and_transverse_speeds_km_per_s": [2.58, 1.42], "at_300_k_w_per_m_k": 0.32, "at_high_temperature_w_per_m_k": 0.32}, "thermodynamics": {"method": "Our harmonic sums over the same r²SCAN+rVV10 modes of our DFT code, at constant volume.", "known_error": "They weren't checked against measurements. They leave out anharmonicity, expansion, the glass transition and the configurational entropy.", "heat_capacity_j_per_g_k": {"100 K": 0.212, "150 K": 0.253, "200 K": 0.272, "250 K": 0.283, "300 K": 0.289, "400 K": 0.295, "500 K": 0.298, "600 K": 0.3}, "vibrational_entropy_at_300_k_j_per_k_and_mole_of_atoms": 40.5, "zero_point_energy_mev_per_atom": 26.5}, "vibrations": {"method": "Our sums over the same harmonic r²SCAN+rVV10 modes and Allen–Feldman diffusivities of our DFT code, with the cells pooled. A participation ratio is 1 where all atoms share a mode's energy equally.", "known_error": "They weren't checked against measurements. In four cells of various glasses, VASP's wavenumbers agreed within about 5 cm⁻¹ (root mean square). So small a cell describes the lowest band poorly, and overstates a localised mode's participation ratio.", "columns": ["per cent of the modes", "their mean diffusivity in mm²/s", "per cent of the conductivity at 300 K", "their mean participation ratio at Γ", "per cent of the infrared intensity at Γ, by the Born charges of every cell"], "by_wavenumber_per_cm": {"0 to 20": [1.3, 0.699, 7.7, 0.29, 0.2], "20 to 40": [7.4, 0.326, 19.8, 0.44, 1.4], "40 to 60": [10.7, 0.23, 20.3, 0.45, 2.3], "60 to 80": [11.2, 0.18, 16.4, 0.47, 3.6], "80 to 100": [9.9, 0.143, 11.5, 0.44, 4.2], "100 to 120": [8.1, 0.109, 7.2, 0.43, 4.3], "120 to 140": [5.7, 0.08, 3.6, 0.31, 4.2], "140 to 160": [4.6, 0.048, 1.7, 0.19, 6.4], "160 to 180": [6.3, 0.046, 2.2, 0.19, 10.7], "180 to 200": [7.7, 0.053, 3.1, 0.25, 11.7], "200 to 220": [6.6, 0.04, 2.0, 0.19, 8.9], "220 to 240": [3.8, 0.027, 0.8, 0.11, 8.3], "240 to 260": [3.8, 0.037, 1.0, 0.12, 10.4], "260 to 280": [4.1, 0.034, 1.0, 0.11, 9.3], "280 to 300": [4.8, 0.027, 0.9, 0.11, 7.4], "300 to 320": [3.8, 0.024, 0.6, 0.09, 6.3], "320 to 340": [0.2, 0.011, 0.0, 0.03, 0.5]}}, "dielectric_response": {"method": "Perturbation theory in r²SCAN+rVV10 by our DFT code, on one shifted k-point, with the ions' part from the harmonic modes at Γ. One soft mode can dominate that part in a cell, so these are medians over every cell.", "known_error": "These weren't checked against measurements, and defect levels in a quenched cell's gap can inflate them. In 99 chalcogenide cells the electronic constant was a median 6% above that of a method in VASP, and the static one 9%. In cells 1 and 6, the program warned that the k-points may be too few for this response.", "electronic_dielectric_constant": 7.56, "static_dielectric_constant": 15.5, "mean_born_charges_e": {"Ge": 2.43, "In": 3.02, "Se": -1.63}}, "run_times": ["r²SCAN+rVV10 relaxation, perturbation theory with a field and Allen–Feldman sums in our DFT code, 6 runs (96 to 102 atoms): 933 to 1,120 s each on 16 vCPUs (AMD EPYC)."]}